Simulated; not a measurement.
{"formula": "Ba2CuAs3", "space_group": "Fmmm", "property": "relaxed structure and formation energy", "method": {"name": "r²SCAN+rVV10", "program": "dft"}, "notes": ["A learned potential took the relaxation's first steps, and DFT finished it. No distortion of lower symmetry was looked for, except any that an order of spins or orbitals brings, so the crystal may be unstable against one.", "The hull is built from a list of measured and predicted phases of these elements, in the same method. Most of those were relaxed by a learned potential and then loosely by DFT, which in a few left the potential's cell as it was.", "In our tests the cohesive energies of 22 transition metals missed by 0.4 eV per atom on average, and a compound carries its elements' errors in proportion.", "The states at the Fermi level are averaged over about 0.1 eV.", "A label such as Ba1 counts that element's sites, in the structure's order.", "The formation energy is relative to bcc Ba, fcc Cu and grey As.", "Our list of phases has no other structure of this formula, so none was compared."], "structure": {"cell": {"a": 9.242, "b": 9.448, "c": 14.781}, "sites": [["Ba", "8f", 0.25, 0.25, 0.25], ["Ba", "8g", 0.2248, 0, 0], ["Cu", "8i", 0, 0, 0.3312], ["As", "8i", 0, 0, 0.1744], ["As", "16m", 0, 0.2099, 0.4161]], "relaxed_in": "r²SCAN+rVV10", "before_relaxation": {"source": "a calculated one from the Alexandria database", "space_group": "Fmmm", "cell": {"a": 9.396, "b": 9.505, "c": 15.017}, "sites": [["Ba", "8f", 0.25, 0.25, 0.25], ["Ba", "8g", 0.2271, 0, 0], ["Cu", "8i", 0, 0, 0.3307], ["As", "8i", 0, 0, 0.1732], ["As", "16m", 0, 0.2123, 0.4156]]}}, "values": {"formation_energy_eV_per_atom": -0.916, "energy_above_hull_meV_per_atom": 57, "cohesive_energy_eV_per_atom": 3.88, "band_gap_eV": 0.0, "states_at_fermi_level_per_eV_per_atom": 0.29, "unenhanced_sommerfeld_coefficient_mJ_per_K2_per_mol_of_atoms": 0.68, "density_g_per_cm3": 5.79, "volume_Å3_per_atom": 26.89, "magnetic_order": "none", "dimensions_of_bonding": 3, "is_polar": false, "nearest_neighbours_Å": {"Cu–As": 2.32, "Ba–As": 3.31}, "neighbours": {"Ba1": "8 As (4 at 3.39 and 4 at 3.49 Å)", "Ba2": "10 As (2 at 3.31, 4 at 3.46 and 4 at 3.66 Å) and 2 Cu at 3.56 Å", "Cu": "3 As (1 at 2.32 and 2 at 2.35 Å) [CuAs₃ trigonal plane]", "As1": "1 Cu at 2.32 Å and 6 Ba (2 at 3.31 and 4 at 3.49 Å)", "As2": "1 Cu at 2.35 Å, 1 As at 2.48 Å (Cu–As–As 122°) and 6 Ba (2 at 3.39, 2 at 3.46 and 2 at 3.66 Å)"}, "shortest_distances_of_other_pairs_Å": {"Ba–Cu": 3.52}, "lowest_mixture_of_other_formulas": [{"formula": "Ba3As4", "space_group": "Fdd2", "share_of_atoms": 0.5, "formation_energy_eV_per_atom": -1.213, "structure_is_by_analogy": true}, {"formula": "Ba2Cu3As4", "space_group": "Ibam", "share_of_atoms": 0.429, "formation_energy_eV_per_atom": -0.704, "structure_is_by_analogy": true}, {"formula": "BaCuAs", "space_group": "P6_3/mmc", "share_of_atoms": 0.071, "formation_energy_eV_per_atom": -0.912, "structure_is_from": "the Materials Project"}], "energy_above_that_mixture_meV_per_atom": 57}, "notes_on_the_results": {"notes": ["Through its 8 As, Ba1 shares faces with 6 Ba, edges with 6 Ba and 4 Cu, and corners with 8 Ba. Through its 10 As, Ba2 shares faces with 8 Ba, edges with 8 Ba and 2 Cu, and corners with 4 Ba and 6 Cu. Through its 3 As, Cu shares edges with 6 Ba, and corners with 6 Ba.", "The relaxed crystal is itself among the listed phases, one from Alexandria.", "No moments survive from a start with parallel spins.", "Its electrons could fill whole bands, but these overlap the next by at least 0.70 eV."], "on_the_method": {"known_error": "On compounds with a large volume per atom in our tests, it missed measured formation enthalpies by 0.06 eV per atom and volumes by 1.7% on average. Its competing phases and elements may have used any of our builds. Put on one zero, their energies agreed within 0.13 meV per atom in nine of ten, but about one magnetic run in fifty ended in another state."}}, "run_times": {"relaxation_and_ground_state": ["The learned potential PET-MAD, first guess at the structure, which DFT may not use (12 atoms): 10 s on 4 vCPUs (Intel Xeon).", "r²SCAN+rVV10 single point, 2 runs (12 atoms): 14 s (128 k-points, light settings) and 21 s (32 k-points, spin-polarised) on 4 vCPUs (AMD EPYC).", "r²SCAN+rVV10 single point, 2 runs (12 atoms): 10 s (128 k-points, spin-polarised, light settings) and 14 s (288 k-points) on 16 vCPUs (AMD EPYC).", "r²SCAN+rVV10 relaxation (12 atoms, 128 k-points, 5 steps): 16 s on 16 vCPUs (AMD EPYC).", "r²SCAN+rVV10 single point with band energies, 4 runs (12 atoms, 147 k-points): from 12 s (bands at 42 k-points) to 38 s (bands at 418 k-points) on 16 vCPUs (AMD EPYC), summing to 82 s.", "Together these used 36 vCPU-minutes."]}}